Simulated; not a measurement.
{"formula": "Nb5VIr2", "space_group": "P-4m2", "property": "orbital make-up of the electronic states", "method": {"name": "r²SCAN, with Löwdin's projections of the states", "program": "our DFT code", "known_error": "In our tests on 61 crystals, our DFT code and VASP agreed within 0.05 eV on a centre and 1 point on a share nine times in ten, but another choice of orbitals often changes a share by 10 to 60% of itself, and typically moves a centre by 0.1 eV, or by 0.3 for an early metal's d and 0.7 for a metal's p."}, "notes": ["Our DFT code projects the states on free atoms' orbitals, made orthogonal by Löwdin's method, and our own script averages over energy, so counts and shares are approximate.", "A shell's centre is the mean energy of the middle 80% of its filled states, over all its element's atoms, and its marks are the means around their 10% and 90% points. Its count includes its share of the bonds, so a formally empty shell has one too.", "Energies are from the Fermi level, and states are counted down to −12 eV, or −17 for Nb 4d and V 3d. A shell may have gaps between its marks, so its centre is a mean and needn't be a level. Weight in a distant band can pull a mark far out, and the centre too.", "Densities of states are of both spins, and are converged to about 5%, except beside narrow peaks and in dips. Those at the Fermi level are averaged over about 0.1 eV, so beside a steep edge they take in its tail.", "The rest of the states lies in shells that aren't named, such as most elements' outer s, or in no orbital, as between the atoms. Most metals' empty p shells aren't projected on, so their neighbours' counts and shares take in part of that weight.", "These states are calculated without spin–orbit coupling, which would split Ir 5d."], "values": {"filled_shells": {"Nb 4d": {"electrons_per_atom": 4.2, "centre_eV": -2.51, "lower_mark_eV": -4.9, "upper_mark_eV": -0.7}, "V 3d": {"electrons_per_atom": 3.8, "centre_eV": -1.73, "lower_mark_eV": -4.1, "upper_mark_eV": -0.5}, "Ir 5d": {"electrons_per_atom": 7.8, "centre_eV": -3.65, "lower_mark_eV": -4.8, "upper_mark_eV": -1.7}}, "states_at_the_fermi_level_per_eV_per_atom": 0.56, "mean_states_per_eV_per_atom_in_ranges_from_the_fermi_level": {"−1.5 to 0 eV": 0.9, "−0.3 to 0 eV": 0.46, "0 to 0.3 eV": 0.86, "0 to 1.5 eV": 0.98}, "shares_at_the_fermi_level_percent": {"Nb 4d": 56, "V 3d": 21, "Ir 5d": 14, "the rest": 9}, "states_at_the_fermi_level_per_eV_per_atom_of_its_element": {"Nb 4d": 0.5, "V 3d": 0.95, "Ir 5d": 0.3}}, "structure": {"cell": {"a": 5.105, "c": 5.066}, "sites": [["Nb", "1a", 0, 0, 0], ["Nb", "4k", 0.2488, 0.5, 0.2531], ["V", "1d", 0, 0, 0.5], ["Ir", "2g", 0, 0.5, 0.7483]], "relaxed_in": "r²SCAN", "starting_structure": "a calculated one from the Open Quantum Materials Database"}, "ground_state": {"method": "r²SCAN", "program": "our DFT code", "energy_above_hull_meV_per_atom": 33, "magnetic_order": "none"}, "notes_on_the_results": {"notes": ["Within 1.5 eV of the Fermi level the density of states, per eV and atom and averaged over about 0.1 eV, is highest (1.38) at the lower end of that range. Within 1.5 eV of the Fermi level it is lowest (0.44) at −0.15 eV."]}, "run_times": {"this_property": ["Our DFT code, r²SCAN single point with density of states (8 atoms, 7×7×7 k-mesh, 13×13×13 k-mesh for the density of states): 21 s on 16 vCPUs (AMD EPYC)."]}}